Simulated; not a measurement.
{"formula": "MgGa2SnAs4", "space_group": "I-42m", "property": "refractive index and optical absorption", "method": {"name": "r²SCAN+rVV10 by independent particles, moved to HSE06's gap, without excitons, local fields, phonons or spin–orbit coupling", "program": "dft", "known_error": "In our tests on 54 crystals with direct gaps over 1.2 eV, it missed the refractive index measured below the gap by 3% on average, while Abbe numbers were about a quarter too high, and absorption near the edge was often only half the measured."}, "notes": ["The onsets share the error of HSE06's gap. In our tests on 150 semiconductors to which it gave 1 to 4 eV, HSE06 missed the measured gap by 0.3 eV on average, and was up to about 1 eV too narrow in ionic ones.", "The remaining notes are on the crystal's structure and ground state.", "With spin–orbit coupling a gap in r²SCAN+rVV10 is usually too narrow, so it needn't be nearer the real one than the gap without."], "caution": "Some of these results are doubtful; see the notes after them.", "structure": {"cell": {"a": 5.821, "c": 11.728}, "sites": [["Mg", "2a", 0, 0, 0], ["Ga", "4d", 0, 0.5, 0.25], ["Sn", "2b", 0, 0, 0.5], ["As", "8i", 0.2471, 0.2471, 0.1334]], "relaxed_in": "r²SCAN+rVV10", "starting_structure": "a calculated one from the Alexandria database"}, "values": {"refractive_index_at_long_wavelengths": 3.24, "electronic_permittivity": 10.5, "refractive_index_at_589_nm": 3.84, "refractive_index_at_589_nm_by_polarisation": {"across c": 3.82, "along c": 3.88}, "birefringence_at_long_wavelengths": 0.017, "birefringence_at_589_nm": 0.058, "abbe_number": null, "onset_of_direct_absorption_at_1_per_μm_eV": 1.24, "onset_above_band_gap_eV": 0.07, "onset_of_direct_absorption_at_10_per_μm_eV": 2.31, "direct_absorption_at_589_nm_per_μm": 6.4, "efficiency_of_an_ideal_solar_cell_0.5_μm_thick_by_direct_absorption_percent": 30.3}, "ground_state": {"method": "r²SCAN+rVV10", "program": "dft", "energy_above_hull_meV_per_atom": 24, "magnetic_order": "none"}, "notes_on_the_results": {"notes": ["Every transition is moved up by 0.35 eV, which makes the least direct gap 1.17 eV, as in HSE06. That is also its band gap.", "The transition across r²SCAN+rVV10's least direct gap, at Γ, is allowed: its Kane energy 2|p|²/m is 8.1 eV, as a mean over polarisations (12 across c and 0.00 along c). That is summed over the 2 transitions within about 0.03 eV of the lowest. Another strong transition lies only 0.05 eV higher, and isn't counted.", "The polarisations' onsets lie close together: their spread, from where one reaches 1 per μm to where all do, is 0.05 eV.", "Up to 8 eV, the mean ε₂, smoothed, has a peak of 19 at 4.4 eV.", "Light of 589 nm lies above the direct gap, so the index there is the real part of a complex one, which we haven't tested and which can change fast with the wavelength. The mean index rises by 0.5739 from 656 to 486 nm, for an Abbe number of 5.0, which doesn't count, since the crystal absorbs at or near those wavelengths.", "Sunlight (AM1.5G) offers 41.5 mA/cm² above the band gap of 1.17 eV, of which a film 500 nm thick on a mirror, with no reflection at its front, absorbs 37.7. With only the radiative loss of a perfect absorber with that gap, a film's efficiency would be 30.3%.", "Spin–orbit coupling, which is left out, narrows the least direct gap by 0.12 eV, and may move the onsets by as much.", "The remaining notes are on the crystal's structure and ground state.", "At its size, the gap in r²SCAN+rVV10 is typically 20 to 40% too narrow, by our tests, and can be under half the real one."]}, "run_times": {"this_property": ["HSE06 single point with band energies (8 atoms, 75 k-points, bands at 1 k-point): 48 s on 16 vCPUs (Intel Xeon).", "r²SCAN+rVV10 single point with independent-particle optics, 2 runs (8 atoms, 144 k-points): 20 s (1 k-point for the optics, 13 empty bands) and 2.5 min (37 empty bands) on 4 vCPUs (AMD EPYC).", "Together these used 24 vCPU-minutes."]}}